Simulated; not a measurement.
{"formula": "Na9ScMo6O24", "space_group": "R-3", "property": "refractive index and optical absorption", "method": {"name": "r²SCAN by independent particles, moved to HSE06's gap, without excitons, local fields, phonons or spin–orbit coupling", "program": "dft", "known_error": "In our tests on 54 crystals with direct gaps over 1.2 eV, it missed the refractive index measured below the gap by 3% on average, while Abbe numbers were about a quarter too high, and absorption near the edge was often only half the measured."}, "notes": ["The onsets share the error of HSE06's gap. In our tests on 35 oxides of early transition metals to which it gave over 4 eV, HSE06's gap was always wider than the measured one, mostly an edge of absorption, by 1.0 eV on average.", "The remaining notes are on the crystal's structure and ground state.", "In a wide-gap oxide of Ti, V, Nb, Ta, Mo or W, the gap in r²SCAN is typically 0 to 15% below the measured edge of absorption, by our tests."], "structure": {"cell": {"a": 14.918, "c": 19.133}, "sites": [["Na", "18f", 0.0301, 0.2388, 0.2438], ["Na", "18f", 0.0276, 0.237, 0.0509], ["Na", "18f", 0.0257, 0.251, 0.4493], ["Sc", "6c", 0, 0, 0.2574], ["Mo", "18f", -0.0031, 0.8021, 0.3648], ["Mo", "18f", 0.0308, 0.207, 0.8563], ["O", "18f", 0.0011, 0.3987, 0.4927], ["O", "18f", 0.0218, 0.6415, 0.9894], ["O", "18f", 0.0579, 0.8262, 0.4472], ["O", "18f", 0.0579, 0.9226, 0.3175], ["O", "18f", 0.0721, 0.1382, 0.7988], ["O", "18f", 0.0771, 0.2113, 0.9412], ["O", "18f", 0.092, 0.5622, 0.8096], ["O", "18f", 0.0849, 0.5542, 0.2922]], "relaxed_in": "r²SCAN", "starting_structure": "a calculated one from the Materials Project"}, "values": {"refractive_index_at_long_wavelengths": 1.81, "electronic_permittivity": 3.27, "refractive_index_at_589_nm": 1.85, "refractive_index_at_589_nm_by_polarisation": {"across c": 1.85, "along c": 1.83}, "birefringence_at_long_wavelengths": 0.016, "birefringence_at_589_nm": 0.017, "abbe_number": 31, "onset_of_direct_absorption_at_1_per_μm_eV": 5.74, "onset_above_band_gap_eV": 0.02, "onset_of_direct_absorption_at_10_per_μm_eV": 5.83, "direct_absorption_at_589_nm_per_μm": 0, "efficiency_of_an_ideal_solar_cell_0.5_μm_thick_by_direct_absorption_percent": 0.0}, "ground_state": {"method": "r²SCAN", "program": "dft", "energy_above_hull_meV_per_atom": 15, "magnetic_order": "none"}, "notes_on_the_results": {"notes": ["Every transition is moved up by 1.12 eV, which makes the least direct gap 5.74 eV, as in HSE06. That is also its band gap, to within 0.02 eV.", "The transition across r²SCAN's least direct gap, at Γ, is forbidden or nearly so: its Kane energy 2|p|²/m is under 0.01 eV. The first transition at that point whose mean Kane energy is 1 eV or more lies 0.11 eV higher. But absorption is strong just above that gap, so the transition across the least direct gap doesn't describe the edge.", "Up to 13 eV, the mean ε₂, smoothed by 0.1 eV, has peaks of 6.1 at 6.4 eV, 4.8 at 9.1 eV and 3.3 at 11.1 eV."]}, "run_times": {"this_property": ["HSE06 single point with band energies (80 atoms, 4 k-points, bands at 3 k-points): 66 s on 32 vCPUs (AMD EPYC).", "r²SCAN single point with independent-particle optics (80 atoms, 3×3×3 k-mesh, 643 bands, k·p interpolation between the k-points): 2.8 min on 16 vCPUs (Intel Xeon).", "r²SCAN single point with independent-particle optics (80 atoms, 3×3×3 k-mesh, 1 k-point for the optics, 226 empty bands): 1.8 min on 16 vCPUs (Intel Xeon).", "Together these used 1.8 vCPU-hours."]}}